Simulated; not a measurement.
{"formula": "KBiMn2Cl8", "space_group": "P-1", "property": "relaxed structure and formation energy", "method": {"name": "r²SCAN+U+rVV10 (U = 1.7 eV on Mn)", "program": "dft", "known_error": "On oxides and halides with a U in our tests, it missed measured formation enthalpies by 0.03 eV per atom and volumes by 2% on average. Its competing phases and elements may have used any of our builds. Put on one zero, their energies agreed within 0.13 meV per atom in nine of ten, but about one magnetic run in fifty ended in another state."}, "notes": ["A learned potential took the relaxation's first steps, and DFT finished it. No distortion of lower symmetry was looked for, except any that an order of spins or orbitals brings, so the crystal may be unstable against one.", "The values with spin–orbit coupling rest on a further run, with no atom moved and the spins started along c. All the others leave it out. In our tests on four compounds of Pb, formation energies lay 0.12 eV per atom below measured enthalpies on average without the coupling, and 0.03 below with it.", "The hull is built from a list of measured and predicted phases of these elements, in the same method. Most of those were relaxed by a learned potential and then loosely by DFT, which in a few left the potential's cell as it was.", "The energies of the metals with a U, and of O₂, F₂ and Cl₂, each have a shift that is fitted to measured formation enthalpies.", "A label such as Cl1 counts that element's sites, in the structure's order.", "The formation energy is relative to bcc K, rhombohedral Bi, Mn's fitted energy and Cl₂'s fitted energy.", "Our list of phases has no other structure of this formula, so none was compared.", "Its gap is called direct or indirect in the zone of the magnetic cell, which is twice as large as the crystal's primitive cell and folds its bands.", "In our tests on five chlorides and bromides, the gap in r²SCAN with a U was up to 1.5 eV too narrow.", "With spin–orbit coupling a gap in r²SCAN+U+rVV10 is usually too narrow, so it needn't be nearer the real one than the gap without.", "r²SCAN+U+rVV10 can choose the wrong magnetic order, or give one to a crystal that really has none."], "structure": {"cell": {"a": 6.192, "b": 6.324, "c": 8.452, "alpha": 83.56, "beta": 81.89, "gamma": 85.38}, "sites": [["K", "1a", 0, 0, 0], ["Bi", "1b", 0, 0, 0.5], ["Mn", "2i", 0.459, 0.4776, 0.2243], ["Cl", "2i", 0.2399, 0.7954, 0.7213], ["Cl", "2i", 0.2535, 0.3373, 0.4848], ["Cl", "2i", 0.2921, 0.8435, 0.2599], ["Cl", "2i", 0.2791, 0.3684, 0.0111]], "relaxed_in": "r²SCAN+U+rVV10 (U = 1.7 eV on Mn)", "before_relaxation": {"source": "a calculated one from the Alexandria database", "space_group": "P-1", "cell": {"a": 6.497, "b": 6.507, "c": 8.946, "alpha": 80.01, "beta": 79.35, "gamma": 79.48}, "sites": [["K", "1a", 0, 0, 0], ["Bi", "1b", 0, 0, 0.5], ["Mn", "2i", 0.4493, 0.4567, 0.2135], ["Cl", "2i", 0.2135, 0.7602, 0.7259], ["Cl", "2i", 0.2612, 0.2948, 0.4571], ["Cl", "2i", 0.2667, 0.8104, 0.267], ["Cl", "2i", 0.3176, 0.346, 0.012]]}}, "values": {"formation_energy_eV_per_atom": -1.522, "energy_above_hull_meV_per_atom": 74, "band_gap_eV": 3.42, "gap_is_direct": false, "least_direct_gap_eV": 3.51, "density_g_per_cm3": 3.28, "volume_Å3_per_atom": 27.07, "magnetic_order": "antiferromagnetic", "kind_of_order_is_decided_in_this_method": true, "net_moment_μB_per_formula_unit": 0.0, "formation_energy_with_spin_orbit_eV_per_atom": -1.485, "band_gap_with_spin_orbit_eV": 2.55, "dimensions_of_bonding": 3, "is_polar": false, "nearest_neighbours_Å": {"Mn–Cl": 2.44, "Bi–Cl": 2.7, "K–Cl": 2.97}, "neighbours": {"K": "6 Cl (2 at 2.97, 2 at 3.03 and 2 at 3.07 Å) [KCl₆ octahedron, angles 75 to 105°]", "Bi": "6 Cl (2 at 2.70, 2 at 2.73 and 2 at 2.74 Å) [BiCl₆ octahedron]", "Mn": "5 Cl (1 at 2.44, 3 at 2.49 and 1 at 2.54 Å)", "Cl1 and Cl3": "1 Mn at 2.49 Å, 1 Bi at 2.70 to 2.74 Å and 1 K at 2.97 to 3.07 Å", "Cl2": "1 Mn at 2.49 Å and 1 Bi at 2.73 Å (Mn–Cl–Bi 121°)", "Cl4": "2 Mn at 2.44 and 2.54 Å (97° apart) and 1 K at 3.03 Å"}, "shortest_distances_of_other_pairs_Å": {"Mn–Mn": 3.74}, "lowest_mixture_of_other_formulas": [{"formula": "MnCl2", "space_group": "R-3m", "share_of_atoms": 0.5, "formation_energy_eV_per_atom": -1.635, "structure_is_from": "the Materials Project"}, {"formula": "K2BiCl5", "space_group": "Pnma", "share_of_atoms": 0.333, "formation_energy_eV_per_atom": -1.765, "structure_is_from": "Alexandria"}, {"formula": "BiCl3", "space_group": "Cmc2_1", "share_of_atoms": 0.167, "formation_energy_eV_per_atom": -1.146, "structure_is_from": "our own calculations"}], "energy_above_that_mixture_meV_per_atom": 74}, "notes_on_the_results": {"notes": ["Through its 6 Cl, Bi shares corners with 6 Mn. Through its 5 Cl, Mn shares an edge with 1 Mn, and corners with 3 Bi. That count leaves out K.", "Occupations of the d shells' natural orbitals, out of 1 for each spin, with U = 1.7 eV on Mn: Mn, majority 1.00 × 3, 0.99 × 2 and minority 0.10, 0.07, 0.04, 0.03, 0.02."]}, "run_times": {"relaxation_and_ground_state": ["The learned potential PET-OMat, first guess at the structure, which DFT may not use (12 atoms): 8 s on 4 vCPUs (AMD EPYC).", "r²SCAN+U+rVV10 single point, 23 runs (spin-polarised): from 5 s (12 atoms, 32 k-points) to 36 s (24 atoms, 32 k-points, light settings) on 16 vCPUs (Intel Xeon), summing to 6.2 min.", "r²SCAN+U+rVV10 single point, 6 runs (12 atoms, 24 k-points, spin-polarised, light settings): 24 to 40 s each on 4 vCPUs (Intel Xeon), summing to 2.8 min.", "r²SCAN+U+rVV10 relaxation, 2 runs (12 atoms, 32 k-points, spin-polarised): 7 s (2 steps) and 17 s (9 steps) on 16 vCPUs.", "r²SCAN+U+rVV10 single point with band energies, 4 runs (24 atoms, spin-polarised): from 21 s (12 k-points, bands at 15 k-points) to 87 s (72 k-points, bands at 72 k-points) on 16 vCPUs (Intel Xeon), summing to 3.4 min.", "r²SCAN+U+rVV10+SOC single point with band energies, 2 runs (24 atoms, 12 k-points): 64 s (bands at 15 k-points) and 77 s (with a search for the band edges over many further k-points) on 16 vCPUs (Intel Xeon).", "Together these used 3.5 vCPU-hours."]}}